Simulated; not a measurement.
{"title": "H• breaking the last Si–Si back bond of (*Si)SiH₃, on Si(111), with one H on each top Si atom", "sort": "a radical's attack on the last back bond", "process": "chemical etching, by neutral molecules or atoms in a vacuum, with no ions, light or solvent", "equation": "(*Si)SiH₃ + H(g) → *Si• + SiH₄(g)", "notation": "A star marks an atom that is bound to the rest of the solid, a dot a dangling bond, and (g) one molecule or atom in the gas.", "surface": "Si(111), with one H on each top Si atom. In place of one H, a further Si atom with H, H and H was bound to the surface.", "molecules": ["H, hydrogen atom"], "series": [{"series": "A radical breaks one of a surface atom's bonds (the etchant: H; the surface: Si(111), with one H on each top Si atom; the site: 1; the bond: to *Si (a back bond); the atom's bonds to the solid: 1; the atom that the radical attacks: the reacting one; the added atom: Si)", "what_changes": "the atom's end groups", "here": "H₃"}], "method": {"slab": "The slab was cut from the bulk crystal, with 3 bilayers and an H-capped back. The lowest bilayer and its H are held. For this record DFT relaxed all but the 27 held atoms of the slab's 75 (Si₅₅H₂₀), in a periodic cell of 11.53 by 11.53 Å at 120° (1.15 nm²) that is 27.5 Å high. The cell's sides and the held atoms' places were set beforehand, with our DFT code, another plane-wave PAW code.", "dft": "Plane-wave PAW DFT in VASP 6.6.1, with a cutoff of 500 eV, a 2×2 mesh of k-points shifted from Γ by 0.5 and 0.5 of a step, Gaussian smearing of 0.01 eV and a dipole correction. Each gas is one molecule in a box, at the same cutoff. The PAW datasets are VASP's H_GW and Si, whose projectors are applied in real space on slabs. Structures were converged on r²SCAN+rVV10's own forces, to 0.03 eV/Å unless a doubt says otherwise, by our optimiser, in which a learned potential only chooses the next point. Each energy is then a single point from a fresh start, with its total moment held at a whole number. Where a closed shell on a slab had orbitals that polarise easily, or a narrow gap, a start with opposed moments was tried too, and a triplet if that won, if the gap was narrow or, in r²SCAN+rVV10, if one atom had filled and empty levels close together. A molecule with a small gap was tried at other total moments. Other methods began from r²SCAN+rVV10's moments, and on a slab kept an open shell's total. The lowest state is given, and that search can miss a lower one. The values in HSE06-D3(BJ), rev-vdW-DF2 and RPBE are such single points on r²SCAN+rVV10's structures, and not those methods' own minima or saddles. RPBE has no dispersion term, so can put a state that dispersion binds, as it does a large adsorbed molecule, far too high. Short launches in RPBE start each run, seed its spins, and print the charges of r²SCAN+rVV10's orbitals, which they then hold still. Their energies and forces, of which VASP can warn, aren't used. HSE06's exact exchange is on VASP's coarser grid (PRECFOCK = Fast), which by an estimate puts about 1% of such cases off by 0.02 to 0.05 eV, or over 10% of a small value.", "search": "Paths were searched with the potential PET-MAD (PET-MAD-S 1.6, learned from r²SCAN without spin), with D3(BJ) added. From 1 choice of reacting atoms it relaxed 80 poses with the bonds half made, tried to climb from 3 of them to saddles, and drove the bonds from 10 other starts, and found 10 paths, repeats included. One of the lowest paths was then tried in DFT. A lower path, or another reaction altogether, may exist. Any barrier between the gas and the path's start wasn't searched for in DFT. Beside those counts, a second search from 23 new starts, with another learned potential, offered DFT one further path. Paths that begin after some other reaction were refused. The lowest product was also sought by a second search, from new starts.", "clusters": "A value “on a cluster” is the slab's in HSE06-D3(BJ), plus the named method's less HSE06-D3(BJ)'s on H13Si5, which is cut from each structure around the reacting atoms, with H on its 9 cut bonds. A gas is its own cluster. Those runs are PySCF's, all-electron and scalar-relativistic (X2C), with density fitting and no counterpoise correction. The functionals are in x2c-TZVPPall with added diffuse functions, and the VV10 and rVV10 terms are evaluated on densities that were converged without them. CCSD(T) is on restricted Hartree–Fock orbitals in x2c-TZVPPall, with a frozen core, and without the empty natural orbitals that MP2 and HSE06 hardly fill. MP2 adds those orbitals and the step to x2c-QZVPPall with diffuse functions, without extrapolating. Whatever the cluster leaves out, such as most of a molecule's binding by dispersion, stays the hybrid's. As a test of the cut, the change from r²SCAN+rVV10 to HSE06-D3(BJ) in the reaction energy differs by 0.02 eV between cluster and slab, or 2% of that value. In six steps of deposition, ωB97M-V's values on a cluster lay a mean 0.07 eV (6%) from its values on the whole slab in our DFT code, mostly binding more, and 0.19 eV (25%) for one adsorption.", "zero_point_terms": "They are harmonic, from the vibrations of 9 atoms at and around the reacting bonds, with all the others held. DFT's are from central differences of 0.03 Å, which soften the turning of an X–H, so that a free H₂'s or HF's reads up to about 200i cm⁻¹. "}, "known_errors": ["For five abstractions of H from silanes and germane by H or Br atoms in the gas, whose measured activation energies are 0.03 to 0.22 eV, r²SCAN+rVV10 and HSE06-D3(BJ) gave no barrier, and CCSD(T) on r²SCAN+rVV10's paths was 67% too low, so all missed our mark. The highest step of one atom's removal didn't predict the measured activation energies of eight whole etches of Si and SiO₂, and missed our mark. Three of those, all by halogens or their atoms, had a stage for which no path to a stable product was found, and the other five were off by 0.8 eV on average (about 80%). These checks, and any counts of repeated searches, are from calculations in our DFT code, another code. The quickest 26 of 28 steps that were searched afresh in both codes had the same sort of outcome, though in one a search found only a part of the path. Their r²SCAN+rVV10 barriers and other energies differed by a mean 0.018 eV (under 2%), and by at most 0.05 eV but for two reaction energies (0.13 and 0.28 eV), whose searches probably found different products. The other 2 weren't compared.", "In a random 44 steps with a whole barrier, a harder search from another seed moved that by a mean 0.04 eV (3%), and lowered no highest saddle by over 0.05 eV, but in two it found only a barrier 0.3 or 0.5 eV (5 or 48%) higher. Of eight with a partial or stray path, it lowered one by 1.05 eV (75% of those barriers' mean). Of 11 with no barrier, it gave a saddle in one. ", "Energies are electronic ones, extrapolated to no smearing, with no zero-point, thermal or entropy terms and no spin–orbit coupling. They hold for this slab and coverage, and the slab's size wasn't varied for this case."], "doubts": ["Semilocal DFT spreads an unpaired electron too widely, which usually lowers a radical's barriers, and can remove them."], "reacting_bonds": {"mechanism_searched": "The radical binds to the reacting Si atom, and the bond parts. An attack on the bond's other atom is another step.", "site_and_mechanism": "directly", "bonds_to_form": ["Si72–H76"], "bonds_to_break": ["Si72–Si46"]}, "outcome": "No barrier was found along this path. DFT followed it downhill to the reacted state. It starts 0.04 eV below the reactants apart, with the gas's nearest atom 2.9 Å from one of the surface's. The step's largest rise is from the path's end to the products apart.", "values": [{"quantity": "barrier from the path's start to its end", "definition": "No saddle was found, in r²SCAN+rVV10. The other methods didn't test that.", "eV": {"r²SCAN+rVV10": 0.0}}, {"quantity": "largest rise", "definition": "Each method's own largest rise from one state to a later one, between the reactants and the products, among the states that it calculated. In r²SCAN+rVV10 it's from the path's end to the products apart.", "eV": {"r²SCAN+rVV10": 0.18, "CCSD(T) on a cluster": 0.21, "HSE06-D3(BJ)": 0.29, "rev-vdW-DF2": 0.22, "RPBE": 0.0, "ωB97M-V on a cluster": 0.24}, "agreement": "The slab's 3 methods with dispersion span 0.11 eV, or 61% of r²SCAN+rVV10's value.", "zero_point_term_to_add_eV": {"r²SCAN+rVV10": -0.02}}, {"quantity": "reaction energy", "definition": "The energy of the products apart less that of the reactants apart. It's negative where the step releases energy. The surface after was relaxed from this path's end, and may not be in its lowest form.", "eV": {"r²SCAN+rVV10": -0.98, "CCSD(T) on a cluster": -0.94, "HSE06-D3(BJ)": -0.79, "rev-vdW-DF2": -1.01, "RPBE": -1.27, "ωB97M-V on a cluster": -0.92}, "agreement": "The slab's 3 methods with dispersion agree on the sign, and span 0.22 eV, or 22% of r²SCAN+rVV10's value. RPBE, without dispersion, has the same sign as r²SCAN+rVV10.", "zero_point_term_to_add_eV": {"r²SCAN+rVV10": 0.17}}, {"quantity": "reaction energy before anything leaves", "definition": "The energy of the path's end less that of the reactants apart.", "eV": {"r²SCAN+rVV10": -1.16, "CCSD(T) on a cluster": -1.15, "HSE06-D3(BJ)": -1.08, "rev-vdW-DF2": -1.24, "RPBE": -1.2, "ωB97M-V on a cluster": -1.16}, "agreement": "The slab's 3 methods with dispersion agree on the sign, and span 0.16 eV, or 14% of r²SCAN+rVV10's value. RPBE, without dispersion, has the same sign as r²SCAN+rVV10.", "zero_point_term_to_add_eV": {"r²SCAN+rVV10": 0.18}}, {"quantity": "desorption energy of what leaves", "definition": "The energy of the products apart less that of the path's end. It includes the surface's relaxation afterwards, and no barrier to it was searched for.", "eV": {"r²SCAN+rVV10": 0.18, "CCSD(T) on a cluster": 0.21, "HSE06-D3(BJ)": 0.29, "rev-vdW-DF2": 0.22, "RPBE": -0.07, "ωB97M-V on a cluster": 0.24}, "agreement": "The slab's 3 methods with dispersion agree on the sign, and span 0.11 eV, or 61% of r²SCAN+rVV10's value. RPBE, without dispersion, has the opposite sign to r²SCAN+rVV10.", "zero_point_term_to_add_eV": {"r²SCAN+rVV10": -0.02}}], "notes": ["A separate search over sites and conformers found no product of this equation alone that lies more than 0.05 eV below this path's."], "states": {"about": "All of these are r²SCAN+rVV10's, unless a key names another method. An atom's number is its place in the cell, and a bonded neighbour is any atom within about 1.3 times the sum of the covalent radii, which at a saddle can be a mere contact. Energies count from the surface before the step, with any arriving gas far away. Stiff vibrations are the harmonic ones above 1300 cm⁻¹, of the atoms around the reacting bonds alone. An atom's moment is that within its Voronoi cell. A slab's gap and edges are those of the whole thin slab at its k-points, surface states and underside included, so they aren't the material's own. Those points omit Γ, so they can overstate even the slab's gap, and serve only to compare states. Where a molecule has no bound empty level, its LUMO is a state of its box. The dipole is the whole cell's, and is positive where its positive end is on top. Bader's charges are left out where their basins were doubtful, and on a slab with covalent bonds between like atoms, where their signs can mislead. Hirshfeld's are on another scale, and are usually several times smaller. ", "in_order": [{"state": "the surface before the step", "is": "a minimum", "lengths_Å": {"Si72–Si46": 2.34}, "stiff_vibrations_per_cm": [2197, 2211, 2212], "bonded_neighbours_Å": {"Si46": "Si72 2.34, Si43 2.35, Si37 2.35, Si45 2.35", "Si72": "H73 1.49, H75 1.49, H74 1.49, Si46 2.34"}, "hirshfeld_charges_e": {"Si46": 0.0, "Si72": 0.2}, "gap_eV": {"r²SCAN+rVV10": 1.43, "HSE06-D3(BJ)": 1.85}, "band_edges_from_the_vacuum_eV": {"r²SCAN+rVV10": {"highest_filled": -5.05, "lowest_empty": -3.62}, "HSE06-D3(BJ)": {"highest_filled": -5.28, "lowest_empty": -3.43}}, "dipole_e_Å": 0.0}, {"state": "the arriving gas", "is": "an atom of H", "bonded_neighbours_Å": {"H76": "none"}, "hirshfeld_charges_e": {"H76": 0.0}, "moments_muB": {"molecule": 1.0, "H76": 1.0}}, {"state": "the path's start", "is": "no minimum, but the point from which DFT's free relaxation began, as the potential's search placed it", "energy_eV": -0.04, "lengths_Å": {"Si72–H76": 3.16, "Si72–Si46": 2.34}}, {"state": "the path's end", "is": "a minimum", "energy_eV": -1.16, "lengths_Å": {"Si72–H76": 1.48, "Si72–Si46": 3.58}, "stiff_vibrations_per_cm": [2215, 2226, 2231, 2233], "bonded_neighbours_Å": {"Si46": "Si37 2.33, Si43 2.33, Si45 2.33", "Si72": "H75 1.48, H74 1.48, H73 1.48, H76 1.48", "H76": "Si72 1.48"}, "hirshfeld_charges_e": {"Si46": 0.03, "Si72": 0.26, "H76": -0.07}, "moments_muB": {"cell": 1.0, "Si46": 0.6}, "gap_eV": {"r²SCAN+rVV10": 1.12, "HSE06-D3(BJ)": 1.49}, "dipole_e_Å": 0.01}, {"state": "the surface after the step", "is": "a minimum", "bonded_neighbours_Å": {"Si46": "Si37 2.33, Si45 2.33, Si43 2.33"}, "hirshfeld_charges_e": {"Si46": 0.02}, "moments_muB": {"cell": 1.0, "Si46": 0.67}, "gap_eV": {"r²SCAN+rVV10": 1.1, "HSE06-D3(BJ)": 1.5}, "band_edges_from_the_vacuum_eV": {"r²SCAN+rVV10": {"highest_filled": -5.06, "lowest_empty": -3.96}, "HSE06-D3(BJ)": {"highest_filled": -5.3, "lowest_empty": -3.8}}, "dipole_e_Å": -0.01}, {"state": "the leaving gas", "is": "a molecule of SiH₄", "lengths_Å": {"Si72–H76": 1.48}, "stiff_vibrations_per_cm": [2231, 2241, 2242, 2242], "bonded_neighbours_Å": {"Si72": "H74 1.48, H76 1.48, H75 1.48, H73 1.48", "H76": "Si72 1.48"}, "hirshfeld_charges_e": {"Si72": 0.29, "H76": -0.07}, "homo_lumo_gap_eV": {"r²SCAN+rVV10": 8.73, "HSE06-D3(BJ)": 8.97}}]}, "structures": {"about": "Positions in Å of the reacting groups and the atoms that hold them, with the vacuum along +z. The minima and saddles are r²SCAN+rVV10's. The slab is periodic in its plane, so two bonded atoms may be printed a cell apart.", "the path's start": "Si37 5.76 5.54 13.77; Si43 1.93 5.54 13.77; Si45 3.84 2.22 13.76; Si46 3.85 4.44 14.54; Si72 3.86 4.41 16.88; H73 2.66 3.69 17.39; H74 5.07 3.71 17.37; H75 3.85 5.80 17.42; H76 4.02 4.08 20.02", "the path's end": "Si37 5.77 5.55 13.77; Si43 1.92 5.55 13.77; Si45 3.84 2.21 13.77; Si46 3.84 4.44 14.44; Si72 3.91 4.48 18.02; H73 2.70 3.78 17.54; H74 5.12 3.78 17.51; H75 3.91 5.88 17.55; H76 3.93 4.46 19.50"}, "run_times": ["relaxations with the learned potential PET-MAD and D3(BJ) (75 atoms): 44 s on 8 vCPUs (AMD EPYC).", "search for the step's paths with the learned potential PET-MAD and D3(BJ) (76 atoms): 370 s on 16 vCPUs (AMD EPYC).", "starts for a second search with the learned potential PET-MAD and D3(BJ) (76 atoms): 82 s on 8 vCPUs (AMD EPYC).", "searches for saddles and their ends with a learned potential, and not DFT (76 atoms): 12 s on one shared H100.", "single points on a second search's paths with the learned potential PET-MAD and D3(BJ) (76 atoms): 53 s on 4 vCPUs (AMD EPYC).", "search for the lowest product with the learned potential PET-MAD and D3(BJ) (76 atoms): 87 s on 16 vCPUs (AMD EPYC).", "first guesses at the step's saddles with the learned potential PET-MAD and D3(BJ) (76 atoms): 125 s on 16 vCPUs (AMD EPYC).", "relaxations with a learned potential, and not DFT (71 atoms): 4 s on one shared H100.", "checks of the proposed structures with the learned potential PET-MAD and D3(BJ) (76 atoms): 24 s on 8 vCPUs (Intel Xeon).", "single points of a molecule or a capped cluster in HSE06-D3(BJ), ωB97M-V, r²SCAN+rVV10, in a triple-zeta basis, in PySCF, 5 runs (1 to 18 atoms): 7 to 237 s each on 8 vCPUs (AMD EPYC, Intel Xeon).", "CCSD(T) of a molecule or a capped cluster in a triple-zeta basis, with MP2 in a quadruple-zeta one, in PySCF, 3 runs (1 to 17 atoms): 4 to 138 s each on 8 vCPUs (AMD EPYC).", "CCSD(T) of a molecule or a capped cluster in a triple-zeta basis, with MP2 in a quadruple-zeta one, in PySCF, 2 runs (13 to 18 atoms): 194 to 596 s each on 16 vCPUs (AMD EPYC)."]}